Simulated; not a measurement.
{"what": "The passage of one Sb atom through monolayer 1T-ZrS₂ with two S vacancies, one in each face and as close as they can be.", "series": ["Metals through monolayer 1T-ZrS₂ with two S vacancies, one in each face and as close as they can be (the metal changes)", "Sb through openings in monolayer 1T-ZrS₂ (the opening changes)", "Sb through sheets with two chalcogen vacancies, one in each face and as close as they can be (the sheet changes)"], "method": "Plane-wave PAW DFT in our DFT code, with a smooth cutoff about 330 eV, Gaussian smearing of 0.01 eV, a dipole correction and a search for lower electronic states at each minimum and top. Structures, and every value that names no other method, are from r²SCAN+rVV10 on Γ alone, at its own lattice constant. The values of HSE06+rVV10, rev-vdW-DF2, RPBE are single points at those structures, and not their own minima or saddles. HSE06's rVV10 has our DFT code's own fitted damping. RPBE has no dispersion. Each value under energies includes the change that r²SCAN+rVV10 gave on a Γ-centred 3×3 k-mesh. The periodic cell is neutral, with one guest, and the sheet free-standing, with no substrate, metal film or field. Energies are static, with no zero-point or thermal terms, and with collinear spin and no spin–orbit coupling.", "search": "The learned potential PET-MAD-S 1.6 proposed the structures: it dropped the atom on up to ten spots of each face (or of one, where they're alike) and put it at 16 random places in the sheet, all within 3.4 Å of the defect's middle, and relaxed 8 ways through, of which 2 had their minima relaxed in DFT. The minima and tops given here were then relaxed in r²SCAN+rVV10, with every atom free and the cell fixed, the tops by a climbing elastic band. The atom was also dropped into the widest channel in r²SCAN+rVV10 itself. The path is the lowest over all those hops, which may be joined through copies by symmetry. Hops that looked far lower than the highest weren't climbed. No path was tried on which the atom stays behind in place of one of the sheet's, so a lower route may exist.", "lab_check": "The barriers are unchecked, as we found no measured one for a metal's passage through a known opening. Against related measurements, mostly on supported sheets or bulk crystals, r²SCAN+rVV10 missed two of our marks. Taking a top under the free atom's energy plus 0.3 eV as passable, it gave 4 of 5 reported outcomes (3 of them inferred with DFT's help), but not the only one that was blocked, Au at bilayer silica. For K on graphene it gave a binding 46% (0.46 eV) stronger, and a height just over 7% lower, than those on graphite, against marks of 25% and 7%. It met our marks on 6 bond lengths in graphene's holes (1.2% off on average; 4 are EXAFS fits of N-doped carbon powders) and on adatoms' sites and magnetism (5 of 6 right, but not Co's site).", "known_errors": "The search can miss a lower path or minimum. A second one, with other random starts and twice the effort, moved 5 of 58 random cases' barriers by over 0.1 eV: one down by 0.4 eV (53%), and four up by 8 to 14%. Another learned potential led DFT to a barrier over 0.1 eV lower in 2 of 27 (by 4 to 5%), and to such a deeper minimum in 1 of 28 (by 7% of its binding). Cells about twice as large moved 10 barriers by 0.05 eV on average (1.5% of their mean, but 45% of the smallest), and their binding energies by up to 7%, though the cases that depend most on the k-mesh weren't among them. In 4 cases VASP, on the same structures, differed by up to 0.02 eV in the barrier (at most 8%) and up to 0.13 eV in the binding energy (29% of that one).", "definitions": "A minimum counts if the guest has pulled none of the sheet's atoms from its place and lies within 4.2 Å of the defect's axis, or else only where no other was found. A landing is the lowest such one that an atom dropped from that side relaxed into, which can lie within the sheet, or at which the proposed paths stopped at over 1.9 Å from the middle on that side, if the way from there has the same top. A barrier is the path's top over that landing, so it leaves out the energy to get away again afterwards. The binding energy is the free atom's and the empty sheet's, less that of the deepest minimum that counts, which needn't lie on the path. A height is over the sheet's middle plane, as that lies about the atom. The solid metal is rhombohedral Sb.", "doubts": ["Some of these results are doubtful; see the notes after them."], "empty_sheet": {"cell": "Zr16S30", "unstrained_lattice_constant_A": 3.678, "faces_are_alike": true, "widest_straight_channel_radius_to_the_nuclei_A": 2.24, "cell_moment_muB": {"r²SCAN+rVV10": 2.0, "HSE06+rVV10": 2.0, "rev-vdW-DF2": 2.0, "RPBE": 2.0}, "about_the_moments": "On the finer k-mesh r²SCAN+rVV10 gives the cell 2.22 μB, so these moments, and the splitting of any levels, come partly from the coarser one.", "highest_filled_and_lowest_empty_level_from_the_upper_vacuum_eV": {"r²SCAN+rVV10": [-5.22, -5.12], "HSE06+rVV10": [-5.25, -4.98]}, "about": "This is the lowest form that was found from starts near the plain cut. One whose atoms have hopped to other sites could be lower.", "largest_move_as_the_opening_relaxed_A": 0.41}, "free_atom_moment_muB": {"r²SCAN+rVV10": 3.0, "HSE06+rVV10": 3.0, "rev-vdW-DF2": 3.0, "RPBE": 3.0}, "outcome": "In r²SCAN+rVV10 the opening holds the atom 3.4 eV more tightly than the perfect sheet does, so getting away costs more than passing.", "energies": {"barrier_from_above_eV": {"r²SCAN+rVV10": 1.9, "HSE06+rVV10": 1.85, "rev-vdW-DF2": 1.53, "RPBE": 1.61}, "binding_energy_eV": {"r²SCAN+rVV10": 3.94, "HSE06+rVV10": 4.27, "rev-vdW-DF2": 3.77, "RPBE": 2.88}, "top_over_the_free_atom_eV": {"r²SCAN+rVV10": -2.04, "HSE06+rVV10": -2.42, "rev-vdW-DF2": -2.24, "RPBE": -1.27}, "deepest_minimum_over_the_solid_metal_eV": {"r²SCAN+rVV10": -1.15}, "top_over_the_solid_metal_eV": {"r²SCAN+rVV10": 0.75}, "deepest_minimum_over_an_adatom_on_the_perfect_sheet_eV": {"r²SCAN+rVV10": -3.39, "HSE06+rVV10": -3.76, "rev-vdW-DF2": -3.01, "RPBE": -2.62}, "top_over_an_adatom_on_the_perfect_sheet_eV": {"r²SCAN+rVV10": -1.49, "HSE06+rVV10": -1.91, "rev-vdW-DF2": -1.47, "RPBE": -1.01}}, "agreement": {"barrier_from_above": "The 4 functionals span 0.37 eV (19% of r²SCAN+rVV10's value), and agree on the sign.", "binding_energy": "The 4 functionals span 1.39 eV (35% of r²SCAN+rVV10's value), and agree on the sign.", "top_over_the_free_atom": "The 4 functionals span 1.15 eV (56% of r²SCAN+rVV10's value), and agree on the sign."}, "rates": {"about": "log₁₀ of the passages a second of an atom at the upper landing, by Arrhenius's law with an assumed, and not calculated, attempt frequency of 10¹³ per second. It leaves out getting away on the far side, and the atom's leaving by easier ways.", "at_100_C": {"r²SCAN+rVV10": -12.7, "HSE06+rVV10": -12.0, "rev-vdW-DF2": -7.7, "RPBE": -8.7, "spread_in_decades": 5.0}, "at_400_C": {"r²SCAN+rVV10": -1.2, "HSE06+rVV10": -0.9, "rev-vdW-DF2": 1.5, "RPBE": 0.9, "spread_in_decades": 2.8}}, "landing_from_above": {"height_A": 1.92, "nearest_neighbours_A": {"Zr": [2.84, 2.84, 2.85]}, "guest_hirshfeld_moment_muB": 0.0, "guest_bader_charge_e": -0.99, "largest_move_of_a_sheet_atom_A": 0.61, "cell_moment_muB": {"r²SCAN+rVV10": 1.0, "HSE06+rVV10": 1.0, "rev-vdW-DF2": 1.0, "RPBE": 1.0}, "about_the_moments": "On the finer k-mesh r²SCAN+rVV10 gives the cell 0.78 μB, so these moments, and the splitting of any levels, come partly from the coarser one.", "highest_filled_and_lowest_empty_level_from_the_upper_vacuum_eV": {"r²SCAN+rVV10": [-5.35, -5.19], "HSE06+rVV10": [-5.39, -5.04]}}, "top_of_the_path": {"height_A": -0.0, "nearest_neighbours_A": {"Zr": [2.69, 2.69, 3.31, 3.31]}, "guest_hirshfeld_moment_muB": 0.01, "guest_bader_charge_e": -0.4, "largest_move_of_a_sheet_atom_A": 0.85, "cell_moment_muB": {"r²SCAN+rVV10": 1.0, "HSE06+rVV10": 1.0, "rev-vdW-DF2": 1.0, "RPBE": 1.0}, "highest_filled_and_lowest_empty_level_from_the_upper_vacuum_eV": {"r²SCAN+rVV10": [-5.32, -5.17], "HSE06+rVV10": [-5.36, -5.02]}, "energy_of_bending_the_sheet_alone_eV": 1.32}, "path": {"about": "From above to below, in r²SCAN+rVV10, without the finer mesh. Energies count from the landing from above, and the images' include the smearing's entropy.", "steps": [{"minimum_eV": 0.0, "height_A": 1.92, "nearest_neighbours_A": {"Zr": [2.84, 2.84, 2.85]}}, {"hop": "climbed", "top_eV": 1.43, "images_height_A": [1.92, 1.78, 1.21, 0.64, -0.0, -0.7, -1.33, -1.8, -1.92], "images_eV": [0.0, 0.2, 1.12, 1.36, 1.43, 1.34, 0.96, 0.17, 0.0], "images_cell_moment_muB": [1.0, 1.0, 1.0, 1.0, 1.0, 1.0, 1.0, 1.0, 1.0]}, {"minimum_eV": 0.0, "height_A": -1.92, "nearest_neighbours_A": {"Zr": [2.84, 2.84, 2.85]}}], "crosses_this_far_from_the_axis_A": 0.0}, "structures": {"about": "Cartesian positions in Å, from r²SCAN+rVV10, of the guest and of 24 of the sheet's atoms about its way.", "cell": [[14.714, 0.0, 0.0], [-7.357, 12.742, 0.0], [0.0, 0.0, 17.0]], "empty": ["Zr -1.08 1.88 0.00", "Zr -2.81 4.87 0.00", "S -0.90 3.76 1.49", "S -2.80 2.66 -1.49", "Zr 2.81 -4.87 0.00", "Zr 1.08 -1.88 0.00", "S 2.80 -2.66 1.49", "S 0.90 -3.76 -1.49", "Zr 3.03 1.75 -0.27", "S 4.54 0.57 1.35", "S 2.62 -0.50 -1.39", "Zr 0.93 4.80 -0.05", "S 2.76 3.65 1.35", "S 0.88 2.52 -1.39", "Zr 4.62 -1.59 -0.05", "S 4.75 2.74 -1.58", "S -4.75 -2.74 1.58", "Zr -4.62 1.59 0.05", "S -2.62 0.50 1.38", "S -4.54 -0.57 -1.35", "Zr -0.93 -4.80 0.05", "Zr -3.03 -1.75 0.27", "S -0.88 -2.52 1.39", "S -2.76 -3.65 -1.35"], "landing_from_above": ["Sb 0.89 0.52 2.14", "Zr -0.92 1.90 0.45", "Zr -2.79 4.82 -0.12", "S -0.95 4.00 1.60", "S -2.63 2.57 -1.35", "Zr 2.78 -4.83 -0.12", "Zr 1.18 -1.75 0.46", "S 2.99 -2.82 1.60", "S 0.91 -3.56 -1.35", "Zr 2.71 1.56 0.22", "S 4.71 0.49 1.46", "S 2.61 -0.55 -1.23", "Zr 0.96 4.82 -0.03", "S 2.78 3.84 1.46", "S 0.83 2.54 -1.23", "Zr 4.66 -1.58 -0.04", "S 4.54 2.62 -1.41", "S -4.78 -2.76 1.52", "Zr -4.59 1.59 -0.03", "S -2.78 0.47 1.46", "S -4.49 -0.58 -1.41", "Zr -0.92 -4.77 -0.03", "Zr -3.03 -1.75 0.29", "S -0.98 -2.64 1.46", "S -2.75 -3.60 -1.41"], "top_of_the_path": ["Sb 0.00 0.00 0.00", "Zr -1.13 2.33 -0.72", "Zr -2.86 4.98 -0.18", "S -0.91 3.80 1.18", "S -3.14 2.91 -1.92", "Zr 2.85 -4.98 0.18", "Zr 1.13 -2.33 0.72", "S 3.14 -2.91 1.93", "S 0.91 -3.80 -1.18", "Zr 2.82 1.70 -0.22", "S 4.48 0.63 1.43", "S 2.44 -0.74 -1.01", "Zr 0.94 4.94 -0.19", "S 2.63 3.65 1.32", "S 1.05 2.86 -1.78", "Zr 4.62 -1.66 0.23", "S 4.63 2.65 -1.52", "S -4.63 -2.65 1.52", "Zr -4.62 1.66 -0.23", "S -2.43 0.74 1.01", "S -4.48 -0.63 -1.43", "Zr -0.94 -4.94 0.19", "Zr -2.82 -1.70 0.22", "S -1.05 -2.86 1.77", "S -2.63 -3.65 -1.32"]}, "notes_on_the_results": {"doubts": ["The finer k-mesh moved r²SCAN+rVV10's binding energy from 3.49 to 3.94 eV, so it probably depends on the cell's size too. On that mesh the guest leaves a band partly filled, which at this coverage costs an energy that a lone atom wouldn't pay.", "The finer k-mesh moved r²SCAN+rVV10's barrier from 1.42 to 1.90 eV, so it probably depends on the cell's size too. On that mesh the guest leaves a band partly filled, which at this coverage costs an energy that a lone atom wouldn't pay."]}, "run_times": ["relaxation with r²SCAN+rVV10 in our DFT code (3 atoms): 7 s on 8 vCPUs (AMD EPYC).", "starting structures, relaxed by the learned potential PET-MAD-S 1.6 (46 atoms): 48 s on 4 vCPUs (AMD EPYC).", "r²SCAN+rVV10 relaxations in our DFT code, with searches for lower electronic states, 19 runs (46 to 47 atoms): 150 to 762 s each on 16 vCPUs (AMD EPYC, AMD EPYC 9755, Intel Xeon).", "a search for resting places and paths, by the learned potential PET-MAD-S 1.6 (47 atoms): 349 s on 8 vCPUs (AMD EPYC).", "r²SCAN+rVV10 climbing elastic band in our DFT code, with a search for lower electronic states at its top, 2 runs (47 atoms): 540 to 606 s each on 16 vCPUs (AMD EPYC).", "single points in our DFT code, with searches for lower electronic states, by r²SCAN+rVV10, rev-vdW-DF2, RPBE, 4 runs (1 to 47 atoms): 32 to 1,768 s each on 16 vCPUs (AMD EPYC, Intel Xeon).", "HSE06+rVV10 single point in our DFT code, started from r²SCAN+rVV10's, with searches for lower electronic states, 2 runs (47 atoms): 34 to 55 s each on one H100.", "single points in our DFT code, with searches for lower electronic states, by r²SCAN+rVV10 (46 atoms): 68 s on 16 vCPUs (Intel Xeon).", "HSE06+rVV10 single point in our DFT code, started from r²SCAN+rVV10's, with searches for lower electronic states, 2 runs (1 to 46 atoms): 19 to 54 s each on one H200.", "r²SCAN+rVV10 relaxation of the solid metal in our DFT code (2 atoms): 20 s on 8 vCPUs (AMD EPYC)."]}